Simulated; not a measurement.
{"formula": "C4H10N2", "space_group": "P2_1/c", "property": "refractive index and optical absorption", "method": {"name": "r²SCAN+rVV10 by independent particles, moved to HSE06's gap, without excitons, local fields, phonons or spin–orbit coupling", "program": "dft", "known_error": "In our tests on three crystals of molecules or rare-gas atoms the refractive index was 6 to 9% too high, partly because their relaxed cells are denser than the measured ones."}, "notes": ["The onsets rest on HSE06's gap, which is too narrow in such crystals, and leave out excitons, which lower a real edge and so take back much of that error, or reverse it. In our two tests, that gap lay 0.3 and 0.4 eV above the measured edge of absorption.", "Coordinates of k are in the reciprocal axes of the conventional cell.", "The remaining notes are on the crystal's structure and ground state.", "In a crystal of molecules, the gap in r²SCAN+rVV10 was typically 35 to 45% narrower than by G₀W₀ in our tests."], "values": {"refractive_index_at_long_wavelengths": 1.62, "electronic_permittivity": 2.61, "refractive_index_at_589_nm": 1.63, "refractive_index_at_589_nm_by_polarisation": {"along b": 1.62, "at 56° from c": 1.63, "at 34° from a": 1.65}, "birefringence_at_long_wavelengths": 0.033, "birefringence_at_589_nm": 0.037, "abbe_number": 58, "onset_of_direct_absorption_at_1_per_μm_eV": 6.2, "onset_above_band_gap_eV": 0.05, "onset_of_direct_absorption_at_10_per_μm_eV": 6.39, "direct_absorption_at_589_nm_per_μm": 0, "efficiency_of_an_ideal_solar_cell_0.5_μm_thick_by_direct_absorption_percent": 0.0}, "structure": {"cell": {"a": 5.944, "b": 5.096, "c": 8.411, "beta": 112.63}, "sites": [["C", "4e", 0.1994, 0.1643, 0.0133], ["C", "4e", 0.2322, 0.5873, 0.6167], ["H", "4e", 0.0291, 0.6941, 0.2198], ["H", "4e", 0.1778, 0.1718, 0.592], ["H", "4e", 0.2724, 0.7486, 0.5438], ["H", "4e", 0.3607, 0.2029, 0.9843], ["H", "4e", 0.387, 0.9314, 0.2401], ["N", "4e", 0.0116, 0.638, 0.6487]], "relaxed_in": "r²SCAN+rVV10", "starting_structure": "a measured one from the Crystallography Open Database"}, "ground_state": {"method": "r²SCAN+rVV10", "program": "dft", "energy_above_hull_meV_per_atom": 122, "magnetic_order": "none"}, "notes_on_the_results": {"notes": ["Every transition is moved up by 1.09 eV, which makes the least direct gap 6.19 eV, as in HSE06. The band gap in HSE06 is 6.16 eV, and without phonons nothing is absorbed between the two.", "The transition across r²SCAN+rVV10's least direct gap, at a point near k = (0.14, 0.26, −0.04), is weak: its Kane energy 2|p|²/m is 0.17 eV, as a mean over polarisations. The first transition at that point whose mean Kane energy is 1 eV or more lies 1.60 eV higher.", "Some polarisation reaches 1 per μm at 6.19 eV, and at 6.29 eV all of them do, a spread of 0.10 eV. The first polarisation lies at 7° from a and the last at 44° from c, 75° apart.", "Up to 13 eV, the mean ε₂, smoothed by 0.1 eV, has peaks of 1.0 at 6.6 eV and 1.3 at 7.4 eV.", "The remaining notes are on the crystal's structure and ground state.", "Its volume ends 8% smaller than in the measured structure from which it began. The calculation leaves out thermal and zero-point expansion."]}, "run_times": {"this_property": ["HSE06 single point with band energies (32 atoms, 24 k-points, bands at 7 k-points): 11 s on 16 vCPUs (AMD EPYC).", "r²SCAN+rVV10 single point with independent-particle optics (32 atoms, 72 k-points, 36-point k-mesh for the optics, 102 bands, k·p interpolation between the k-points): 14 s on 16 vCPUs (AMD EPYC).", "r²SCAN+rVV10 single point with independent-particle optics (32 atoms, 72 k-points, 1 k-point for the optics, 48 empty bands): 10 s on 16 vCPUs (AMD EPYC).", "Together these used 9.3 vCPU-minutes."]}}